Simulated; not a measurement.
{"formula": "RhSb3", "space_group": "Im-3", "property": "an insulator's gap by self-consistent GW, the same whatever the starting functional", "method": {"name": "QSGW, starting from the crystal as relaxed in HSE06", "program": "VASP 6.6.1; our DFT code", "as_run": ["QSGW, by VASP on top of our DFT code's G₀W₀, on the structure that HSE06 relaxed in our DFT code, without spin–orbit coupling or phonons. Starting from HSE06, the levels and orbitals are iterated in both G and the screening."], "by_quantity": ["band gap: QSGW"], "in_general": "Quasiparticle self-consistent GW iterates the levels and orbitals until they reproduce themselves, so it doesn't depend on the starting functional. Its screening lacks the attraction between electrons and holes and is too weak, so its gaps were 0.55 eV wider than measured ones on average over 154 crystals (Großmann and colleagues, 2025). Spin–orbit coupling and phonons, which both narrow gaps, are left out. Our DFT code calculates the first step and VASP the further cycles. Our own scripts extrapolate the first step in plane waves and k-points, add the cycles' change, corrected for their coarse mesh, and interpolate onto denser bands."}, "notes": ["Spin–orbit coupling on Sb can narrow the gap by tenths of an eV or more where its p or d states form a band edge, above all a degenerate one."], "values": {"band_gap_by_QSGW_in_eV": 0, "least_direct_gap_by_QSGW_in_eV": null}, "structure": {"cell": {"a": 9.25}, "sites": [["Rh", "8c", 0.25, 0.25, 0.25], ["Sb", "24g", 0, 0.1543, 0.3401]], "relaxed_in": "HSE06", "starting_structure": "a measured one from the Crystallography Open Database"}, "notes_on_the_results": {"notes": ["QSGW, by VASP on top of our DFT code's G₀W₀, on the structure that HSE06 relaxed in our DFT code, without spin–orbit coupling or phonons. Starting from HSE06, the levels and orbitals are iterated in both G and the screening.", "Band gap by QSGW: none, or under 0.05 eV.", "Between the two edge states HSE06 gives a gap of 0.19 eV, one step of GW from it gives 0.34 and QSGW gives −0.08.", "Convergence: the first step is our DFT code's, extrapolated in its k-mesh and basis, with a remainder that is fitted to higher cutoffs in small cells. What the cycles add to it is VASP's, on 4 k-points with the screening cut off at 100 eV. A cutoff of 140 eV with more empty bands iterated, on a coarser mesh, changes what the cycles add by −0.10 eV, which is included. The numerical error is about ±0.19 eV, its largest part from the wide broadening with which the cycles were run."], "on_the_method": {"caveats": ["The numerical error is about ±0.19 eV, its largest part from the wide broadening with which the cycles were run."], "uncertainty_of_the_calculation": {"band gap": "0.19 eV"}}}, "run_times": {"this_calculation": ["Our DFT code, G₀W₀@HSE06 quasiparticle energies with their ground state, 4 runs (16 atoms): from 2.7 min (1 k-point, 1,127 bands, 105 eV screening cutoff) to 24 min (1 k-point, 3,928 bands, 260 eV screening cutoff) on 16 vCPUs, summing to 44 min.", "Our DFT code, G₀W₀@HSE06 quasiparticle energies with their ground state (16 atoms, 32 k-points, 1,023 bands, 100 eV screening cutoff): 12 min on 60 vCPUs (Intel Xeon).", "Our DFT code, G₀W₀@HSE06 quasiparticle energies with their ground state (16 atoms, 1 k-point, 1,023 bands, 100 eV screening cutoff): 2.7 min on 4 vCPUs (AMD EPYC).", "Our DFT code, r²SCAN single point with band energies (16 atoms, 5×5×5 k-mesh, bands at 3 k-points): 12 s on 4 vCPUs (Intel Xeon)."]}}